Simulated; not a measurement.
{"fragment": "CHNH", "formula": "CH2N", "face": "C54-TiSi₂(111)", "about": "Part of a network of reactions for the thermal atomic layer deposition of TiSi2 on itself. The slab was cut from the crystal at rev-vdW-DF2's lattice (a = 4.805, b = 8.267, c = 8.541 Å), and is 6.9 Å thick, with its lowest 42% of atoms held and Si outermost. In rev-vdW-DF2 it had the lowest surface energy of 26 endings of 9 low-index faces that aren't polar, each in its smallest cell, at chemical potentials midway between those of the film's equilibria with its two neighbouring solids. In rev-vdW-DF2's tests of this slab with Cl, CO and an adatom, a finer k-mesh than the energies' moved an energy of adsorption by up to 0.01 eV (1.1%), a wider cell (where the site was the same) by 0.006 eV (0.5%), and more held layers by 0.04 eV (3.5%), where the percentages are of those energies' mean size. The film is taken to be this form of the crystal, though it may grow in another, or be amorphous.", "method": "Plane-wave PAW DFT. rev-vdW-DF2 made the structures and vibrations, from starts that learned potentials proposed, and r²SCAN+rVV10, optB88-vdW and RPBE are single points on those structures. optB88-vdW is close kin to rev-vdW-DF2, so their agreement shows little, and RPBE has no dispersion, so it binds large fragments too weakly. A star marks what is adsorbed. Each fragment is alone in its cell on a clean face, where a film that grows is crowded and rough. Energies are electronic, with no zero-point energy unless they say so. The slab is Ti24Si48, with its lowest 30 atoms held, in a cell of 1.36 nm² by 22.5 Å, with a dipole correction. Its k-mesh is 2×2 shifted for structures and 3×3 for energies, which are extrapolated from a Gaussian smearing of 0.2 eV. Each energy had a search for lower electronic states. rev-vdW-DF2's also tested for a magnet, and the other methods have spin only where it found one. Free molecules and solids were relaxed in rev-vdW-DF2 too, in cells and meshes of their own, and each method has one cutoff for them and the slab. Atoms count as bonded within 1.22 times the sum of their covalent radii plus 0.1 Å, and hollows of different stacking aren't told apart. Wavenumbers are with the slab held still, so by the reduced mass the stretch of a bond to one of its atoms is too low, by up to about half where that atom is much the lighter.", "search": "The learned potential PET-MAD relaxed 40 starts, which were made by docking it at random sites. It then tried 16 changes to the lowest. Another learned potential relaxed 96 more starts. DFT relaxed 3 of the proposed structures.", "known_errors": ["Against 9 binding energies of H, O and small molecules on Ru, Rh and Ir, derived from measurements, the mean absolute error was 0.33 eV (29% of the mean size) in rev-vdW-DF2, 0.49 (43%) in r²SCAN+rVV10, 0.33 (29%) in optB88-vdW and 0.29 (25%) in RPBE. In rev-vdW-DF2, all of them were too strong. RPBE's error is mostly that of NH₃ and two alkanes, which it binds too weakly or not at all. In rev-vdW-DF2, 7 differences between them of over 0.2 eV (0.61 on average) were 25% off, and 100% had the right sign. So rev-vdW-DF2 missed our pass mark (0.2 eV and 25%, with differences under 50% off and 85% right in sign). Trends between faces are barely tested. No measured case had a halogen, a precursor or a large ligand, or was on Mo or a compound.", "A random 75 early fragments were searched again, about three times as hard and from another seed. In rev-vdW-DF2 that found a state over 0.1 eV lower (3% of a mean formation energy) in 6 of them, by at most 0.8 eV. The larger ones among them had had about 50 to 65 starts on PET-MAD, where later ones have 112."], "formation_energy_eV": {"reaction": "CH4(g) + NH3(g) → CHNH* + 2.5 H2(g)", "rev-vdW-DF2": 1.01, "r²SCAN+rVV10": 1.21, "optB88-vdW": 0.97, "RPBE": 1.79, "range": "0.82 eV, 66% of their mean size (0.24 eV without RPBE)", "signs": "agree"}, "in_rev-vdW-DF2": {"bonded": "C to 1 Si and 1 Ti; N to 1 Si and 1 Ti", "bonds_to_the_slab_Å": {"C1–Si(s)": [1.81], "C1–Ti(s)": [2.33], "N3–Si(s)": [1.83], "N3–Ti(s)": [2.27]}, "own_bonds_Å": {"C1–H2": 1.09, "C1–N3": 1.4, "N3–H4": 1.02}, "bader_charge_e": -1.58, "bader_charges_e": {"C1": -0.59, "H2": 0.06, "N3": -1.44, "H4": 0.38}, "work_function_eV": {"clean": 4.68, "with_it": 4.42}, "d_band_centre_of_the_bonded_atoms_when_clean_eV": 1.13, "largest_move_of_a_slab_atom_Å": 0.57, "wavenumbers_cm-1": "230 324 369 490 640 651 682 1103 1167 1312 3050 3373", "poses_and_their_eV_above_it_on_the_structures_mesh": [["C to 1 Si and 1 Ti; N to 1 Si and 1 Ti", 0.0], ["C to 1 Si and 1 Ti; N to 1 Si and 1 Ti", 0.15], ["C to 1 Si and 2 Ti; N to 1 Si and 1 Ti", 0.65]], "structure_Å": "C1 0.00 0.00 1.15; H2 -0.43 0.64 1.93; N3 1.38 0.12 0.95; H4 1.85 0.80 1.55; Ti(s) 0.41 0.96 -0.93; Si(s) -0.95 -1.17 0.14; Si(s) 2.28 -0.65 -0.45"}, "run_times": ["a search for a fragment's poses with the learned potential PET-MAD (76 atoms): 153 s on 16 vCPUs (AMD EPYC).", "relaxations with a learned potential, and not DFT (76 atoms): 10 s on one shared H100.", "rev-vdW-DF2 relaxation of a slab, 4 runs (72 to 76 atoms): 25 to 92 s each on 16 vCPUs (AMD EPYC).", "rev-vdW-DF2 single point on a slab, with a search for lower electronic states, 3 runs (72 to 76 atoms): 15 to 294 s each on 16 vCPUs (AMD EPYC).", "r²SCAN+rVV10 single point on a slab, with a search for lower electronic states, 2 runs (72 to 76 atoms): 68 to 138 s each on 16 vCPUs (AMD EPYC).", "optB88-vdW single point on a slab, with a search for lower electronic states, 2 runs (72 to 76 atoms): 23 to 48 s each on 16 vCPUs (AMD EPYC).", "RPBE single point on a slab, with a search for lower electronic states, 2 runs (72 to 76 atoms): 31 to 38 s each on 16 vCPUs (AMD EPYC).", "rev-vdW-DF2 force constants of an adsorbate by finite differences in the DFT code (76 atoms): 380 s on 16 vCPUs (AMD EPYC)."]}